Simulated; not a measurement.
{"series": "H adatoms on faces of Pd", "what_changes": "the face", "about": "These values are gathered from the members' own records, and the series may have further members that aren't given here. A pair of members is compared in the methods that have both. The methods disagree on it if two put it in opposite orders, each by more than any stated margin, and it's otherwise too close to tell if one is within that margin. Signs are counted likewise. A percentage is null where the mean size is within the margin. Agreement between methods doesn't show that they're right.", "quantities": [{"quantity": "barrier for hopping, in the easiest direction, in eV", "methods_and_checks": ["Plane-wave PAW in the DFT code. Sites and paths were searched on a learned potential that was corrected to each member's first method, and were converged in every semilocal one, while any hybrid's values are single points. A barrier for hopping is the highest saddle on the lowest route that was found from the adatom's lowest site to a copy of it, less that site's energy. On flat faces, mostly of metals, r²SCAN+rVV10's barriers have a median error of 26% against 87 measurements, which misses our mark of 20%."], "members": [{"member": "Pd(100)", "note": "Its own record lists a doubt.", "PBEsol": 0.051, "r²SCAN+rVV10": 0.038, "RPBE": 0.033}, {"member": "Pd(111)", "note": "Its own record lists a doubt.", "PBEsol": 0.168, "r²SCAN+rVV10": 0.156, "RPBE": 0.148}], "agreement": {"margin": 0.02, "all methods": {"on_each_member's_sign": {"agree": 2, "disagree": 0}, "on_each_pair's_order": {"agree": 1, "disagree": 0}}, "r²SCAN+rVV10 against PBEsol": {"on_each_member's_sign": {"agree": 2, "disagree": 0}, "on_each_pair's_order": {"agree": 1, "disagree": 0}, "mean_difference": -0.0125, "mean_absolute_difference_as_percent_of_the_mean_size": 11.4, "mean_absolute_difference_in_changes_between_members_as_percent_of_their_mean_size": 0.9}, "RPBE against PBEsol": {"on_each_member's_sign": {"agree": 2, "disagree": 0}, "on_each_pair's_order": {"agree": 1, "disagree": 0}, "mean_difference": -0.019, "mean_absolute_difference_as_percent_of_the_mean_size": 17.4, "mean_absolute_difference_in_changes_between_members_as_percent_of_their_mean_size": 1.7}}}, {"quantity": "adsorption energy, in eV", "methods_and_checks": ["Plane-wave PAW in the DFT code. Sites and paths were searched on a learned potential that was corrected to each member's first method, and were converged in every semilocal one, while any hybrid's values are single points. An adsorption energy is from the clean slab and the free atom, and is negative where the atom binds. Against 26 measured adsorption energies of metal atoms, nearly all on metals, r²SCAN+rVV10's median error is 26% (0.53 eV; always guessing the measured median gives 15%), and it binds too strongly in 21. That misses our mark of 10%."], "members": [{"member": "Pd(100)", "note": "Its own record lists a doubt.", "PBEsol": -3.047, "r²SCAN+rVV10": -2.901, "RPBE": -2.62}, {"member": "Pd(111)", "note": "Its own record lists a doubt.", "PBEsol": -3.157, "r²SCAN+rVV10": -3.018, "RPBE": -2.748}], "agreement": {"margin": 0.02, "all methods": {"on_each_member's_sign": {"agree": 2, "disagree": 0}, "on_each_pair's_order": {"agree": 1, "disagree": 0}}, "r²SCAN+rVV10 against PBEsol": {"on_each_member's_sign": {"agree": 2, "disagree": 0}, "on_each_pair's_order": {"agree": 1, "disagree": 0}, "mean_difference": 0.143, "mean_absolute_difference_as_percent_of_the_mean_size": 4.6, "mean_absolute_difference_in_changes_between_members_as_percent_of_their_mean_size": 6.4}, "RPBE against PBEsol": {"on_each_member's_sign": {"agree": 2, "disagree": 0}, "on_each_pair's_order": {"agree": 1, "disagree": 0}, "mean_difference": 0.418, "mean_absolute_difference_as_percent_of_the_mean_size": 13.5, "mean_absolute_difference_in_changes_between_members_as_percent_of_their_mean_size": 16.4}}}]}